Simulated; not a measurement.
{"formula": "Cs6H5Br", "space_group": "C2/m", "property": "relaxed structure and formation energy", "method": {"name": "r²SCAN+rVV10", "program": "dft"}, "notes": ["A learned potential took the relaxation's first steps, and DFT finished it. No distortion of lower symmetry was looked for, except any that an order of spins or orbitals brings, so the crystal may be unstable against one.", "The hull is built from a list of measured and predicted phases of these elements, in the same method. Most of those were relaxed by a learned potential and then loosely by DFT, which in a few left the potential's cell as it was.", "The formation energy leaves out zero-point energy, which matters with so much hydrogen.", "A label such as Cs1 counts that element's sites, in the structure's order.", "The formation energy is relative to bcc Cs, H₂ molecules and solid Br₂.", "Our list of phases has no other structure of this formula, so none was compared.", "The gap in r²SCAN+rVV10 is typically 20 to 30% too narrow, by our tests."], "structure": {"cell": {"a": 7.977, "b": 13.787, "c": 7.945, "beta": 109.69}, "sites": [["Cs", "4i", 0.2328, 0, 0.7708], ["Cs", "8j", 0.2296, 0.1806, 0.2404], ["H", "2a", 0, 0, 0], ["H", "4g", 0, 0.3388, 0], ["H", "4h", 0, 0.1688, 0.5], ["Br", "2d", 0, 0.5, 0.5]], "relaxed_in": "r²SCAN+rVV10", "before_relaxation": {"source": "a calculated one from the Alexandria database", "space_group": "C2/m", "cell": {"a": 8.098, "b": 14.02, "c": 8.069, "beta": 109.6}, "sites": [["Cs", "4i", 0.2361, 0, 0.7722], ["Cs", "8j", 0.2312, 0.1796, 0.2434], ["H", "2a", 0, 0, 0], ["H", "4g", 0, 0.3361, 0], ["H", "4h", 0, 0.1687, 0.5], ["Br", "2d", 0, 0.5, 0.5]]}}, "values": {"formation_energy_eV_per_atom": -0.564, "energy_above_hull_meV_per_atom": 30, "cohesive_energy_eV_per_atom": 2.05, "band_gap_eV": 3.15, "gap_is_direct": true, "least_direct_gap_eV": 3.15, "density_g_per_cm3": 3.56, "volume_Å3_per_atom": 34.28, "magnetic_order": "none", "dimensions_of_bonding": 3, "is_polar": false, "nearest_neighbours_Å": {"Cs–H": 3.01, "Cs–Br": 3.48}, "neighbours": {"Cs1": "5 H (1 at 3.01, 2 at 3.19 and 2 at 3.29 Å) and 1 Br at 3.50 Å [CsH₅Br octahedron, uneven bonds, angles 86 to 95°]", "Cs2": "5 H at 3.07 to 3.34 Å and 1 Br at 3.48 Å [CsH₅Br octahedron, uneven bonds, angles 84 to 95°]", "H1": "6 Cs (2 at 3.01 and 4 at 3.29 Å)", "H2": "6 Cs (2 at 3.07, 2 at 3.19 and 2 at 3.34 Å)", "H3": "6 Cs (2 at 3.19, 2 at 3.20 and 2 at 3.29 Å)", "Br": "6 Cs (4 at 3.48 and 2 at 3.50 Å)"}, "lowest_mixture_of_other_formulas": [{"formula": "CsH", "space_group": "Pm-3m", "share_of_atoms": 0.833, "formation_energy_eV_per_atom": -0.3, "structure_is_from": "the Materials Project"}, {"formula": "CsBr", "space_group": "Pm-3m", "share_of_atoms": 0.167, "formation_energy_eV_per_atom": -2.06, "structure_is_from": "the Materials Project"}], "energy_above_that_mixture_meV_per_atom": 30}, "notes_on_the_results": {"notes": ["The CsH in the mixture lies 7 meV per atom below a measured form, which is in space group Fm-3m (COD 9008622).", "The relaxed crystal is itself among the listed phases, one from Alexandria.", "No moments survive from a start with parallel spins.", "The band gap is direct, at Γ. The conduction bands are as low at the zone-boundary point k = (0, 1, 0), to within 0.01 eV. Here k is in the reciprocal axes of the conventional cell."], "on_the_method": {"known_error": "On compounds with a large volume per atom in our tests, it missed measured formation enthalpies by 0.06 eV per atom and volumes by 1.7% on average. Its competing phases and elements may have used any of our builds. Put on one zero, their energies agreed within 0.13 meV per atom in nine of ten, but about one magnetic run in fifty ended in another state."}}, "run_times": {"relaxation_and_ground_state": ["The learned potential PET-MAD, first guess at the structure, which DFT may not use (12 atoms): 6 s on 4 vCPUs (AMD EPYC).", "r²SCAN+rVV10 single point (12 atoms, 3×3×3 k-mesh, spin-polarised): 19 s on 4 vCPUs (Intel Xeon).", "r²SCAN+rVV10 single point (12 atoms, 96 k-points): 4 s on 16 vCPUs (AMD EPYC).", "r²SCAN+rVV10 relaxation (12 atoms, 3×3×3 k-mesh, 5 steps): 6 s on 16 vCPUs (AMD EPYC).", "r²SCAN+rVV10 single point with band energies, 2 runs (12 atoms, 3×3×3 k-mesh): 4 s (bands at 37 k-points) and 12 s (bands at 80 k-points) on 16 vCPUs (Intel Xeon).", "Together these used 8.6 vCPU-minutes."]}}